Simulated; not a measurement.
{"fragment": "BH2", "formula": "BH2", "covered_by": "F*, 14 in the cell, or 13.6 a nm²", "face": "Ir(111)", "about": "Part of a network of reactions for the thermal atomic layer deposition of Ir on itself. The slab was cut from the crystal at rev-vdW-DF2's lattice (a = 3.859 Å), and is 11.1 Å thick, with its lowest 67% of atoms held. In rev-vdW-DF2's tests of this slab with Cl, CO and an adatom, a finer k-mesh than the energies' moved an energy of adsorption by up to 0.02 eV (1.0%), a wider cell (where the site was the same) by 0.05 eV (2.3%), and more held layers by 0.06 eV (2.9%), where the percentages are of those energies' mean size.", "method": "Plane-wave PAW DFT in our DFT code. rev-vdW-DF2 made the structures and vibrations, from starts that learned potentials proposed, and r²SCAN+rVV10, optB88-vdW and RPBE are single points on those structures. optB88-vdW is close kin to rev-vdW-DF2, so their agreement shows little. RPBE has no dispersion, so it binds large fragments too weakly, to the slab and to each other. A star marks what is adsorbed. Energies are electronic, with no zero-point energy unless they say so. PET-MAD ran with D3 dispersion. The slab is Ir96, with its lowest 64 atoms held, in a cell of 1.03 nm² by 27.5 Å, with a dipole correction. Its k-mesh is 2×2 shifted for structures and 3×3 shifted for energies, which are extrapolated from a Gaussian smearing of 0.2 eV. Each energy had a search for lower electronic states. rev-vdW-DF2's also tested for a magnet, and the other methods have spin only where it found one. In a bond or a structure the slab's atoms are marked (s) and the layer's (l), and z is from the slab's highest atom under the layer alone. Atoms count as bonded within 1.22 times the sum of their covalent radii plus 0.1 Å, and hollows of different stacking aren't told apart. Wavenumbers are with the slab held still, so by the reduced mass the stretch of a bond to one of its atoms is too low, by up to about half where that atom is much the lighter. The layer is held still too, so the stretch of a heavy atom's bond to one of its light atoms can be several times too low. The layer's copies are spectators, and whatever the equation names is added to them. Every structure has that same count, which stay whole on the slab but are arranged anew, and its energy is taken against the layer alone, as its own search arranged it, which needn't be the lowest way. What is added can squeeze the spectators into the rest of a small cell, which can cost more than on a wide face at this coverage. Only a metal atom that is added, bare or in a complex, may bond to spectators, and not if one of its ligands is their like. Any other bond to one counts as another species, and so as another step. Whether such a layer would form, or last at a process's temperature, isn't tested here.", "the_layer_alone_in_rev-vdW-DF2": {"copies_by_their_bonds": {"F to 1 Ir": 14}}, "known_errors": ["Against 9 binding energies of H, O and small molecules on Ru, Rh and Ir, derived from measurements, the mean absolute error was 0.33 eV (29% of the mean size) in rev-vdW-DF2, 0.49 (43%) in r²SCAN+rVV10, 0.33 (29%) in optB88-vdW and 0.29 (25%) in RPBE. In rev-vdW-DF2, all of them were too strong. RPBE's error is mostly that of NH₃ and two alkanes, which it binds too weakly or not at all. In rev-vdW-DF2, 7 differences between them of over 0.2 eV (0.61 on average) were 25% off, and 100% had the right sign. So rev-vdW-DF2 missed our pass mark (0.2 eV and 25%, with differences under 50% off and 85% right in sign). Trends between faces are barely tested. No measured case had a halogen, a precursor or a large ligand, or was on Mo or a compound.", "That check is of clean faces. Among spectators only two values were checked, water's binding among O on Ru and CO's barrier to burning among O on Rh (with 0.44 of a layer, against the measured 0.5), and the mean absolute error was 0.18 eV (20% of the mean size) in rev-vdW-DF2, 0.33 (37%) in r²SCAN+rVV10, 0.18 (21%) in optB88-vdW and 0.27 (30%) in RPBE. These are too few for a pass.", "A lower arrangement may exist. A fragment that is no step's reactant has seldom had such a start.", "Of 161 random states and tops on covered faces, a search twice as long from another seed found one lower by over 0.1 eV for 29 (18%), by 1.12 eV at most, and only a higher one for 25. It found one for 1 of the 2 that had none.", "In 14 random cases with no spin in the narrower cells, VASP's r²SCAN+rVV10 gave the saddles' heights over their two ends within 0.008 eV of this program's on average (1.0% of their mean size), and 0.04 eV at worst."], "search": "The learned potential PET-MAD relaxed 72 starts, and then 32 changes to the lowest. Some were set aside, as a spectator rose out of contact with the slab (43 starts); it bonded to a spectator (26 starts); it broke up (1 start). Another learned potential relaxed the lowest again. DFT relaxed 1 of the proposed structures.", "reaction": "BH3(g) → BH2* + 0.5 H2(g)", "its_energy_eV": {"covered": {"rev-vdW-DF2": -0.83, "r²SCAN+rVV10": -1.21, "optB88-vdW": -0.66, "RPBE": 0.09, "range": "1.30 eV, 186% of their mean size (0.55 eV without RPBE)", "signs": "differ, but only by RPBE's"}, "clean": {"rev-vdW-DF2": -2.28, "r²SCAN+rVV10": -2.62, "optB88-vdW": -2.03, "RPBE": -1.75}}, "rise_from_the_clean_face_eV": {"rev-vdW-DF2": 1.45, "r²SCAN+rVV10": 1.41, "optB88-vdW": 1.37, "RPBE": 1.84, "range": "0.47 eV, 31% of their mean size (0.08 eV without RPBE)", "signs": "agree"}, "in_rev-vdW-DF2": {"bonded": "B to 3 Ir; H to 1 Ir", "bonded_on_the_clean_face": "B to 3 Ir; H to 1 Ir (×2)", "bonds_to_the_slab_Å": {"B1–Ir(s)": [2.12, 2.16, 2.16], "H3–Ir(s)": [1.66]}, "own_bonds_Å": {"B1–H2": 1.19, "B1–H3": 1.52}, "bader_charge_e": 0.45, "bader_charges_e": {"B1": 0.96, "H2": -0.45, "H3": -0.06}, "work_function_eV": {"the_layer_alone": 8.56, "with_it": 8.12}, "wavenumbers_cm-1": "325 340 539 540 622 640 858 1949 2612", "to_the_nearest_spectators_Å": ["H3–F(l) 2.68", "H3–F(l) 2.68", "B1–F(l) 2.80"], "structure_Å": "B1 0.00 0.00 1.52; H2 0.23 -0.14 2.68; H3 -1.31 0.76 1.68; Ir(s) 0.07 -1.61 0.09; Ir(s) -1.30 0.75 0.02; Ir(s) 1.43 0.75 0.09; F(l) -3.98 0.74 1.88; F(l) -2.63 3.08 1.88; F(l) 2.09 1.86 1.71"}, "run_times": ["a search for a fragment's layers with the learned potential PET-MAD (118 atoms): 2,085 s on 16 vCPUs (AMD EPYC).", "anneals by molecular dynamics, and relaxations with a learned potential, and not DFT (110 atoms): 94 s on one shared H100.", "relaxations with a learned potential, and not DFT, 2 runs (110 to 113 atoms): 1 s each on one shared H100.", "rev-vdW-DF2 relaxation of a slab in our DFT code, 5 runs (110 to 113 atoms): 66 to 233 s each on 16 vCPUs (AMD EPYC, Intel Xeon).", "rev-vdW-DF2 single point on a slab in our DFT code, with a search for lower electronic states, 3 runs (110 to 113 atoms): 64 to 1,570 s each on 16 vCPUs (AMD EPYC, Intel Xeon).", "a search for a fragment's poses with the learned potential PET-MAD (99 atoms): 108 s on 16 vCPUs (AMD EPYC).", "a search for a fragment's poses among spectators with the learned potential PET-MAD (113 atoms): 464 s on 16 vCPUs (AMD EPYC).", "a search for spectators' places around a held fragment with the learned potential PET-MAD (113 atoms): 235 s on 16 vCPUs (Intel Xeon).", "r²SCAN+rVV10 single point on a slab in our DFT code, with a search for lower electronic states, 2 runs (110 to 113 atoms): 309 to 551 s each on 16 vCPUs (AMD EPYC, Intel Xeon).", "optB88-vdW single point on a slab in our DFT code, with a search for lower electronic states, 2 runs (110 to 113 atoms): 61 to 123 s each on 16 vCPUs (AMD EPYC, Intel Xeon).", "RPBE single point on a slab in our DFT code, with a search for lower electronic states, 2 runs (110 to 113 atoms): 54 to 72 s each on 16 vCPUs (AMD EPYC).", "rev-vdW-DF2 force constants of an adsorbate by finite differences in our DFT code (113 atoms): 1,333 s on 16 vCPUs (Intel Xeon)."]}